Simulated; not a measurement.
{"formula": "Ca3LaSe4", "space_group": "Cmmm", "property": "plasma frequency and Fermi velocity", "method": {"name": "r²SCAN+rVV10", "program": "The DFT code and BoltzTraP2 26.3.1", "known_error": "In our tests on 28 metals, its plasma frequencies missed the measured ones by 13% in the median and were mostly too high, most of all in the magnets Fe and FeSn, at 1.7 and 2.6 times the measured."}, "notes": ["BoltzTraP2 interpolated the bands from 432 irreducible k-points. The sums over the Fermi surface are at 300 K, without spin–orbit coupling. The plasma frequency is Drude's, unscreened. All electrons are taken to have one mean free path λ, which isn't calculated. Correlations that make electrons heavier are left out."], "values": {"plasma_frequency_eV": 3.22, "rms_fermi_velocity_1e5_m_per_s": 6.37, "resistivity_times_mean_free_path_1e-16_ohm_m2": 30.5, "lowest_plasma_frequency_eV": 2.97, "highest_plasma_frequency_eV": 3.42, "resistivity_times_mean_free_path_along_best_axis_1e-16_ohm_m2": 27.7, "resistivity_times_mean_free_path_along_worst_axis_1e-16_ohm_m2": 36.3}, "structure": {"cell": {"a": 8.43, "b": 11.904, "c": 4.199}, "sites": [["Ca", "2a", 0, 0, 0], ["Ca", "4f", 0.25, 0.25, 0.5], ["La", "2b", 0.5, 0, 0], ["Se", "4h", 0.2422, 0, 0.5], ["Se", "4i", 0, 0.2471, 0]], "relaxed_in": "r²SCAN+rVV10", "starting_structure": "a calculated one from the Alexandria database"}, "ground_state": {"method": "r²SCAN+rVV10", "program": "dft", "energy_above_hull_meV_per_atom": 43, "magnetic_order": "none"}, "notes_on_the_results": {"notes": ["The plasma frequency is 3.42 eV along c, 3.24 along a and 2.97 along b, with a root mean square of 3.22. On their own k-mesh, these sums have 0.26 states per eV and atom at the Fermi level.", "The resistivity times λ is 27.7 × 10⁻¹⁶ Ω m² along c, 28.9 along a and 36.3 along b, with a harmonic mean of 30.5."]}, "run_times": {"this_property": ["r²SCAN+rVV10 single point with band energies, 5 runs (8 atoms, 240 k-points): from 9 s (bands at 72 k-points) to 24 s (bands at 320 k-points) on 16 vCPUs, summing to 80 s.", "BoltzTraP2, band interpolation and Boltzmann transport, 3 runs (8 atoms): from 2 s (3 bands, 432 irreducible k-points) to 3 s (3 bands, 176 irreducible k-points) on 4 vCPUs, summing to 8 s.", "Together these used 22 vCPU-minutes."]}}